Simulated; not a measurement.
{"formula": "Cs3LiMg2Br8", "space_group": "P-3m1", "property": "Bader charges", "method": {"name": "r²SCAN+rVV10, with Bader's analysis of the density", "program": "our DFT code", "known_error": "In our tests on over 100 crystals, our DFT code's and VASP's mean charges of an element differed by 0.01 e in the median, and by about 0.3 e at most, in perchlorates, where our DFT code's match a calculation with all the electrons."}, "notes": ["A Bader charge is not an oxidation state: in a salt it's usually smaller, and in an alloy it also counts how the atoms share the space.", "Our own script averages the atoms' charges, and gives any maximum of the density on a bond between two like atoms of a non-metal or metalloid to those atoms.", "The remaining notes are on the crystal's structure and ground state.", "The gap of a halide in r²SCAN+rVV10 is typically 25 to 35% too narrow, by our tests."], "values": {"mean_charges_e": {"Cs": 0.86, "Li": 0.92, "Mg": 1.69, "Br": -0.86}, "mean_basin_volumes_Å3": {"Cs": 39.9, "Li": 4.0, "Mg": 6.3, "Br": 44.6}}, "structure": {"cell": {"a": 7.584, "c": 9.892}, "sites": [["Cs", "1a", 0, 0, 0], ["Cs", "2d", "1/3", "2/3", 0.3751], ["Li", "1b", 0, 0, 0.5], ["Mg", "2d", "1/3", "2/3", 0.7824], ["Br", "2d", "1/3", "2/3", 0.0281], ["Br", "6i", 0.1612, 0.8388, 0.6764]], "relaxed_in": "r²SCAN+rVV10", "starting_structure": "a calculated one from the Alexandria database"}, "ground_state": {"method": "r²SCAN+rVV10", "program": "our DFT code", "energy_above_hull_meV_per_atom": 51, "magnetic_order": "none"}, "run_times": {"this_property": ["Our DFT code, r²SCAN+rVV10 single point with Bader charges (14 atoms, 100 k-points): 33 s on 4 vCPUs (Intel Xeon)."]}}